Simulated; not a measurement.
{"material": "amorphous Si₁₉Sn₁₄Te₆₇", "family": "selector and phase-change alloys", "design": {"base": "Te", "second": "Si", "second_percent": 19, "third": "Sn", "third_percent": 14, "fourth": null, "fourth_percent": 0}, "nominal_atomic_percent": {"Si": 19.0, "Sn": 14.0, "Te": 67.0}, "method": "One cell of this glass, which learned potentials quenched from the melt and DFT then relaxed. One cell's values scatter about the glass's. The melts were cooled under a load, which was chosen to bring six trial glasses near their measured densities. So fast a quench leaves more disorder than a real glass has, and the composition may really crystallise or unmix. VASP then calculated the cells in r²SCAN+rVV10 at one k-point, without spin. A cell counts as relaxed if no force is over 0.15 eV/Å. A learned potential proposes how the ions follow a strain or a field, and directions in which it slides are pinned. That can leave one cell's modulus a fifth too high. The moduli are Voigt's averages, an upper bound. Neighbours are counted within 0.4 Å of the sum of their covalent radii but not across four-membered rings, and their means are over the atoms. The mean bond length averages each kind of bond's median. The formation energy is from the elements' crystals and molecules, whose runs had their own cutoff and k-meshes, with no correction. The electrons' responses are plain r²SCAN's. The spectrum is of independent electrons on a finer mesh, with the empty bands raised by HSE06's shift. Tauc's line is fitted where α is 100,000 to 400,000 per cm. The index is at 1550 nm, from that spectrum alone. The index leaves out the defects' absorption, below the Tauc gap or under 0.25 eV in r²SCAN. A nearly gapless cell's index can be a fifth from the others'.", "check_against_measurements": {"summary": "Against measurements on chalcogenide films and glasses, this method's mean error, and its root-mean-square error in a change, were: density 3% low and 4% (32 cases, and 1 with no value); Young's modulus 14% low and 20% (32 cases); index 7% high and 11% (18 cases); dielectric constant κ 4% high and 24% (8 cases, and 2 with no value); Tauc gap 22% low and 29% (27 cases). Over amorphous materials of all sorts, they were 1% high and 2% for 50 bond lengths, and 1% high and 13% for 53 coordination numbers. Between like materials the Tauc gap did no better than predicting no change. There were too few cases to judge dielectric constant κ. No formation energy or thermal conductivity was compared.", "properties": {"density": {"bar": "met", "least_change_taken_as_resolved": "10%"}, "Young's modulus": {"bar": "missed, with an error in a change of 20%, against a bar of 13% and 44% for predicting no change", "least_change_taken_as_resolved": "22%"}, "refractive index": {"bar": "missed, with an error in a change of 11%, against a bar of 3.5% and 22% for predicting no change", "least_change_taken_as_resolved": "13%"}, "mean bond length": {"bar": "missed, with an error in a change of 2.7% among films, against a bar of 2% and 22% for predicting no change", "least_change_taken_as_resolved": "4%"}, "mean coordination number": {"bar": "missed, with an error in a change of 13% (15% among films), against a bar of 10% and 69% for predicting no change", "least_change_taken_as_resolved": "17%"}}, "failed": {"Tauc gap, between like materials": "an error in a change of 29%, against a bar of 9% and 24% for predicting no change"}}, "atoms_in_the_cell": {"Si": 19, "Sn": 14, "Te": 67}, "density_g_per_cm3": 5.129, "youngs_modulus_gpa": 21.073, "mean_coordination": 2.74, "mean_bond_length_angstrom": 2.743, "formation_energy_ev_per_atom": -0.025, "bulk_modulus_gpa": 16.591, "shear_modulus_gpa": 8.179, "failures": [], "structure_from_the_learned_potential": {"cubic_cell_side_angstrom": 15.015, "positions_angstrom": {"Si": [[10.795, 14.549, 0.693], [4.644, 10.077, 8.434], [11.762, 8.222, 10.031], [10.373, 11.248, 2.857], [13.994, 8.73, 9.799], [14.809, 8.703, 12.023], [5.625, 9.727, 0.521], [9.071, 0.895, 6.667], [7.604, 4.896, 12.862], [6.771, 3.932, 14.868], [2.365, 0.375, 3.581], [13.767, 0.451, 13.271], [10.368, 2.567, 13.301], [0.86, 3.061, 5.841], [7.831, 3.901, 6.054], [5.704, 6.601, 7.508], [1.934, 1.297, 6.966], [13.87, 10.007, 3.287], [9.44, 0.625, 14.143]], "Sn": [[2.679, 11.404, 2.199], [6.701, 12.308, 5.941], [5.067, 6.547, 2.811], [9.513, 2.886, 2.377], [6.506, 13.254, 14.236], [13.253, 3.445, 1.661], [3.592, 13.72, 9.551], [14.434, 4.577, 9.586], [12.164, 6.377, 6.927], [14.15, 1.135, 9.164], [1.588, 7.372, 1.729], [6.789, 8.55, 12.178], [12.907, 12.246, 11.228], [1.802, 14.293, 15.0]], "Te": [[7.718, 10.418, 14.354], [8.862, 13.99, 12.387], [2.841, 9.402, 4.197], [11.85, 11.049, 6.758], [9.062, 5.921, 5.058], [8.742, 3.133, 11.495], [3.829, 12.021, 7.082], [0.295, 1.843, 3.719], [11.491, 14.997, 8.983], [13.634, 3.417, 6.855], [2.048, 5.245, 5.024], [11.156, 9.623, 11.992], [8.991, 6.928, 13.138], [5.914, 12.424, 11.159], [0.391, 14.386, 7.259], [3.902, 0.607, 5.557], [9.247, 3.04, 7.953], [7.368, 1.436, 0.391], [7.308, 6.43, 9.47], [3.945, 14.687, 12.86], [11.218, 4.198, 4.255], [14.85, 5.724, 14.797], [12.735, 13.45, 14.469], [3.994, 10.375, 10.85], [9.391, 10.704, 5.084], [11.737, 0.896, 2.563], [5.207, 12.899, 2.664], [14.2, 11.034, 8.812], [9.02, 13.131, 1.828], [10.446, 9.222, 1.375], [0.102, 9.943, 1.129], [6.735, 7.937, 5.694], [3.865, 0.598, 1.612], [3.705, 11.098, 14.552], [1.22, 5.03, 12.43], [0.905, 13.404, 3.084], [14.875, 7.139, 8.074], [0.345, 10.029, 5.329], [7.689, 1.738, 4.673], [7.485, 5.157, 1.926], [8.258, 10.822, 10.614], [14.674, 6.241, 3.742], [6.074, 10.129, 2.96], [7.822, 14.162, 8.068], [12.163, 8.113, 3.356], [4.271, 3.842, 14.441], [2.661, 1.929, 9.322], [3.536, 7.841, 7.968], [2.378, 4.662, 9.048], [4.909, 7.411, 14.988], [12.381, 2.045, 11.91], [0.276, 11.068, 12.547], [12.638, 12.236, 3.314], [10.859, 4.315, 15.012], [0.161, 14.449, 11.485], [0.259, 1.815, 14.751], [5.354, 4.299, 6.538], [7.182, 9.981, 8.012], [3.168, 4.274, 2.539], [5.521, 0.844, 8.857], [2.067, 7.642, 12.21], [11.237, 5.792, 9.742], [10.6, 8.831, 7.889], [5.535, 5.39, 11.419], [13.033, 7.53, 13.435], [11.3, 14.866, 6.202], [4.871, 2.175, 12.154]]}}, "structure_relaxed_by_dft": {"cubic_cell_side_angstrom": 15.152, "positions_angstrom": {"Si": [[10.99, 14.737, 0.82], [4.634, 10.367, 8.494], [11.899, 8.243, 10.256], [10.536, 11.339, 3.058], [14.125, 8.762, 9.909], [15.025, 8.778, 12.117], [5.556, 9.718, 0.58], [8.927, 0.977, 6.634], [7.674, 4.819, 12.909], [6.85, 3.783, 14.887], [2.363, 0.449, 3.507], [13.856, 0.344, 13.353], [10.438, 2.474, 13.396], [0.838, 3.168, 5.786], [7.8, 4.05, 6.085], [5.671, 6.794, 7.711], [1.848, 1.359, 6.909], [14.093, 10.109, 3.437], [9.534, 0.6, 14.404]], "Sn": [[2.625, 11.562, 2.243], [6.606, 12.437, 5.971], [5.467, 6.574, 2.974], [9.669, 2.706, 2.294], [6.865, 13.022, 14.544], [13.437, 3.437, 1.397], [3.255, 13.795, 9.74], [14.542, 4.629, 9.598], [12.065, 6.393, 7.144], [14.192, 1.251, 9.12], [1.735, 7.489, 1.742], [6.895, 8.685, 12.162], [13.055, 12.267, 11.375], [1.898, 14.448, 14.972]], "Te": [[7.771, 10.217, 14.638], [9.306, 13.798, 12.82], [3.024, 9.534, 4.213], [11.912, 10.984, 6.85], [9.065, 6.006, 5.018], [8.832, 3.024, 11.56], [3.744, 12.223, 7.059], [0.477, 2.163, 3.512], [11.487, 0.177, 8.991], [13.73, 3.512, 6.797], [2.04, 5.455, 5.216], [11.442, 9.573, 12.338], [9.032, 6.905, 13.092], [6.619, 12.793, 11.515], [0.243, 14.619, 7.16], [3.843, 0.671, 5.535], [9.226, 3.096, 7.945], [7.23, 1.239, 0.097], [7.313, 6.541, 9.636], [4.085, 14.663, 12.801], [11.152, 4.338, 4.145], [0.081, 5.702, 14.941], [12.844, 13.518, 14.661], [4.191, 11.116, 10.891], [9.412, 10.685, 5.194], [12.203, 0.914, 2.562], [5.229, 12.963, 2.72], [14.233, 11.078, 8.901], [9.248, 13.275, 2.019], [10.705, 9.35, 1.521], [0.099, 10.148, 1.22], [6.621, 8.215, 5.884], [3.949, 0.559, 1.586], [3.67, 11.113, 14.739], [1.311, 5.134, 12.455], [0.864, 13.65, 2.979], [14.874, 7.185, 8.094], [0.521, 10.155, 5.394], [7.571, 1.918, 4.666], [7.607, 4.991, 1.818], [8.523, 10.849, 10.833], [14.854, 6.4, 3.771], [6.023, 10.204, 3.018], [7.706, 14.361, 8.053], [12.417, 8.162, 3.474], [4.357, 3.784, 14.318], [2.5, 1.963, 9.302], [3.538, 8.064, 8.306], [2.387, 4.708, 9.15], [4.868, 7.343, 0.218], [12.378, 1.832, 11.952], [0.356, 11.179, 12.574], [12.788, 12.3, 3.679], [11.028, 4.288, 15.006], [0.095, 14.548, 11.499], [0.24, 1.83, 14.699], [5.333, 4.509, 6.66], [7.162, 10.145, 8.017], [3.242, 4.697, 2.787], [5.395, 0.708, 8.935], [2.163, 7.74, 12.259], [11.389, 5.782, 9.98], [10.607, 8.868, 8.166], [5.538, 5.339, 11.587], [13.299, 7.594, 13.602], [11.097, 14.94, 6.256], [4.798, 2.117, 12.01]]}}, "run_times": ["melt and quench on a learned NEP in LAMMPS, and an anneal on PET-MAD-S 1.6, 6 runs (100 atoms): 699 to 841 s each on 4 vCPUs (AMD EPYC, Intel Xeon).", "r²SCAN+rVV10 relaxation in VASP, 6 runs (100 atoms): 453 to 3,234 s each on 16 vCPUs (AMD EPYC, Intel Xeon).", "r²SCAN response to a field in VASP (100 atoms): 1,601 s on 16 vCPUs (Intel Xeon).", "r²SCAN+rVV10 force constants in VASP (100 atoms): 615 s on 16 vCPUs (Intel Xeon).", "r²SCAN+rVV10 elastic constants in VASP, 6 runs (100 atoms): 805 to 1,788 s each on 16 vCPUs (AMD EPYC, Intel Xeon).", "HSE06 levels in VASP, 4 runs (100 atoms): 137 to 218 s each on 16 vCPUs (AMD EPYC, Intel Xeon).", "r²SCAN optical spectrum in VASP, 4 runs (100 atoms): 437 to 734 s each on 16 vCPUs (AMD EPYC, Intel Xeon).", "r²SCAN response to a field in VASP, with no result, 3 runs: 53 to 92 s each on 16 vCPUs (AMD EPYC, Intel Xeon)."]}